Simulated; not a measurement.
{"formula": "Y8RhCu2", "space_group": "C2/m", "property": "relaxed structure and formation energy", "method": {"name": "r²SCAN", "program": "dft", "known_error": "On alloys and other crystals with few anions or none in our tests, it missed measured formation enthalpies by 0.05 eV per atom and volumes by 1.5% on average. Its competing phases and elements may have used any of our builds. Put on one zero, their energies agreed within 0.13 meV per atom in nine of ten, but about one magnetic run in fifty ended in another state."}, "notes": ["A learned potential took the relaxation's first steps, and DFT finished it. No distortion of lower symmetry was looked for, except any that an order of spins or orbitals brings, so the crystal may be unstable against one.", "The hull is built from a list of measured and predicted phases of these elements, in the same method. Most of those were relaxed by a learned potential and then loosely by DFT, which in a few left the potential's cell as it was.", "In our tests the cohesive energies of 22 transition metals missed by 0.4 eV per atom on average, and a compound carries its elements' errors in proportion.", "The states at the Fermi level are averaged over about 0.1 eV.", "A label such as Y1 counts that element's sites, in the structure's order.", "The formation energy is relative to hcp Y (ferromagnetic in r²SCAN, unlike the real metal; the moments lower that metal by about 40 meV per Y atom), fcc Rh and fcc Cu.", "Our list of phases has no other structure of this formula, so none was compared."], "caution": "Some of these results are doubtful; see the notes after them.", "values": {"formation_energy_eV_per_atom": -0.235, "energy_above_hull_meV_per_atom": 42, "cohesive_energy_eV_per_atom": 4.43, "band_gap_eV": 0.0, "states_at_fermi_level_per_eV_per_atom": 0.69, "unenhanced_sommerfeld_coefficient_mJ_per_K2_per_mol_of_atoms": 1.62, "density_g_per_cm3": 5.49, "volume_Å3_per_atom": 25.88, "magnetic_order": "ferromagnetic", "kind_of_order_is_decided_in_this_method": false, "net_moment_μB_per_formula_unit": 0.67, "dimensions_of_bonding": 3, "is_polar": false, "nearest_neighbours_Å": {"Y–Cu": 2.73, "Y–Rh": 2.89}, "neighbours": {"Y1": "1 Rh at 2.89 Å, 2 Cu at 3.33 Å and 10 Y at 3.40 to 3.80 Å", "Y2": "3 Cu (1 at 2.74 and 2 at 3.13 Å), 1 Rh at 2.97 Å and 9 Y at 3.41 to 3.78 Å", "Y3": "3 Cu (1 at 2.73 and 2 at 3.36 Å) and 8 Y at 3.40 to 3.56 Å", "Y4": "1 Cu at 2.78 Å, 2 Rh at 3.05 Å and 5 Y (1 at 3.31, 2 at 3.42 and 2 at 3.44 Å)", "Rh": "8 Y (2 at 2.89, 2 at 2.97 and 4 at 3.05 Å) [cube]", "Cu": "9 Y (3 at 2.73 to 2.78 and 6 at 3.13 to 3.36 Å)"}, "lowest_mixture_of_other_formulas": [{"formula": "YCu", "space_group": "Pnma", "share_of_atoms": 0.364, "formation_energy_eV_per_atom": -0.242, "structure_is_from": "the Materials Project"}, {"formula": "Y3Rh", "space_group": "Pnma", "share_of_atoms": 0.364, "formation_energy_eV_per_atom": -0.52, "structure_is_from": "the Materials Project"}, {"formula": "Y", "share_of_atoms": 0.273}], "energy_above_that_mixture_meV_per_atom": 42}, "structure": {"cell": {"a": 17.381, "b": 5.133, "c": 6.675, "beta": 107.05}, "sites": [["Y", "4i", 0.0896, 0, 0.4392], ["Y", "4i", 0.168, 0, 0.9777], ["Y", "4i", 0.3017, 0, 0.6723], ["Y", "4i", 0.4657, 0, 0.2063], ["Rh", "2a", 0, 0, 0], ["Cu", "4i", 0.3155, 0, 0.275]], "relaxed_in": "r²SCAN", "before_relaxation": {"source": "a calculated one from the Alexandria database", "space_group": "C2/m", "cell": {"a": 17.38, "b": 5.131, "c": 6.706, "beta": 106.74}, "sites": [["Y", "4i", 0.0901, 0, 0.4429], ["Y", "4i", 0.1671, 0, 0.9794], ["Y", "4i", 0.3007, 0, 0.6735], ["Y", "4i", 0.4669, 0, 0.2089], ["Rh", "2a", 0, 0, 0], ["Cu", "4i", 0.3159, 0, 0.2753]]}}, "notes_on_the_results": {"notes": ["The magnetic order is undecided, since a rougher run with opposed spins, which are slight within the atomic spheres, ended near or below parallel spins and wasn't followed up. DFT often gives a metal weak moments that the real one lacks, so this one's may not be real."]}, "run_times": {"relaxation_and_ground_state": ["The learned potential PET-MAD, first guess at the structure, which DFT may not use (11 atoms): 19 s on 4 vCPUs (Intel Xeon).", "r²SCAN single point, 2 runs (11 atoms): 32 s (120 k-points, light settings) and 39 s (36 k-points, spin-polarised) on 4 vCPUs (Intel Xeon).", "r²SCAN single point, 11 runs: from 16 s (11 atoms, 320 k-points) to 91 s (22 atoms, 80 k-points, spin-polarised, light settings) on 16 vCPUs (Intel Xeon), summing to 7.5 min.", "r²SCAN relaxation (11 atoms, 144 k-points, spin-polarised, 5 steps): 54 s on 16 vCPUs (Intel Xeon).", "r²SCAN single point with band energies (11 atoms, 320 k-points, bands at 233 k-points, spin-polarised): 98 s on 16 vCPUs (Intel Xeon).", "Together these used 2.8 vCPU-hours."]}}